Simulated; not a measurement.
{"formula": "Rb2NaCu2Br6", "space_group": "C2/m", "property": "magnetic ground state among collinear orders", "method": {"name": "r²SCAN+U+rVV10 (U = 3 eV on Cu)", "program": "dft", "known_error": "It can choose the wrong order, or give one to a crystal that really has none, and on three antiferromagnets of divalent Cu in our tests, r²SCAN with a U made the strongest coupling 1.3 to 1.9 times the measured one. Its competing phases and elements may have used any of our builds. Put on one zero, their energies agreed within 0.13 meV per atom in nine of ten, but about one magnetic run in fifty ended in another state."}, "notes": ["The moments are spins alone, and a site's is that within a sphere whose radius is about 0.4 of its atom's shortest bond.", "A label such as Br2 counts that element's sites, in the structure's order."], "caution": "Some of these results are doubtful; see the notes after them.", "structure": {"cell": {"a": 13.451, "b": 7.286, "c": 8.093, "beta": 119.77}, "sites": [["Rb", "4i", 0.2271, 0, 0.7209], ["Na", "2a", 0, 0, 0], ["Cu", "4i", 0.4449, 0, 0.2946], ["Br", "4i", 0.2475, 0, 0.1595], ["Br", "8j", 0.0548, 0.246, 0.3136]], "relaxed_in": "r²SCAN+U+rVV10 (U = 3 eV on Cu)", "starting_structure": "a calculated one from the Alexandria database"}, "values": {"magnetic_order": "ferromagnetic", "kind_of_order_is_decided_in_this_method": false, "net_moment_μB_per_formula_unit": 1.0, "magnetisation_T": 0.034, "site_moments_μB": {"Cu": 0.24, "Br2": 0.07}, "spin_polarisation_at_fermi_level_percent": -100, "whole_band_gap_of_the_insulating_spin_eV": 3.62, "list_of_orders": [{"order": "spins opposed in all of the Cu–Cu pairs at 2.89 Å, none at 5.65 Å and all at 6.22 Å", "energy_meV_per_magnetic_atom": -1.7}, {"order": "spins opposed in all of the Cu–Cu pairs at 2.89 Å, all at 5.65 Å and none at 6.22 Å", "energy_meV_per_magnetic_atom": -1.6}, {"order": "spins opposed in all of the Cu–Cu pairs at 2.89 Å, all at 5.65 Å and all at 6.22 Å", "energy_meV_per_magnetic_atom": -1.4}, {"order": "spins opposed in none of the Cu–Cu pairs at 2.89 Å, none at 5.65 Å and all at 6.22 Å", "energy_meV_per_magnetic_atom": -0.7}, {"order": "parallel spins", "energy_meV_per_magnetic_atom": 0}]}, "ground_state": {"method": "r²SCAN+U+rVV10", "program": "dft", "energy_above_hull_meV_per_atom": 58}, "notes_on_the_results": {"notes": ["By their coarse meshes of k-points, the list's energies can be several meV off.", "The polarisation is averaged over about 0.1 eV, and is negative since it favours the minority spin.", "The magnetic order is undecided, since the lowest states are too close to rank with confidence. One of them has opposed spins and no net moment, and the values are for another.", "This is the lowest state found from 19 collinear starts. The list's distances and energies, per Cu, are from rougher runs with fewer k-points, on the structure relaxed from parallel spins. With the full k-points, and relaxed only where that promised a gain, the best other state lies 0.8 meV per Cu higher. The list leaves out further states, from −0.5 up.", "The electrons with a U may settle in several states, and this is the lowest that a search found in this cell.", "The ground state's Fermi level lies about 0.4 eV below a gap of about 2.9 eV, with 1 hole between them for every 11 atoms. It is a half-metal, with its gap in the majority spin.", "The crystal comes out as a metal with its U, which suits insulators: a U favours moments, and an order of charges or orbitals that would open a gap can be missed."]}}